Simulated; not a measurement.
{"formula": "Zr2Ru3Bi2", "space_group": "R3m", "property": "spin–orbit splittings at the band edges", "method": {"name": "r²SCAN with spin–orbit coupling", "program": "dft", "known_error": "In our tests on 11 semiconductors with no atom heavier than tellurium, r²SCAN's split-off energies were typically 5% under the measured ones (in Carrier and Wei, arXiv:cond-mat/0403409), while its gaps are usually too narrow, and its spin splittings have had only one test against measurement (Sakano et al., arXiv:1205.3005)."}, "notes": ["The bands, and so the gap, were made self-consistent with spin–orbit coupling, with no atom moved.", "Coordinates of k are in the reciprocal axes of the conventional cell.", "The remaining notes are on the crystal's structure and ground state.", "Without spin–orbit coupling, the gap in r²SCAN of a compound of Pb, Bi or Po can be far wider than the real one, as it is in PbTe and Bi₂Te₃."], "caution": "Some of these results are doubtful; see the notes after them.", "structure": {"cell": {"a": 4.583, "c": 22.302}, "sites": [["Zr", "3a", 0, 0, 0], ["Zr", "3a", 0, 0, 0.4941], ["Ru", "3a", 0, 0, 0.1258], ["Ru", "3a", 0, 0, 0.619], ["Ru", "3a", 0, 0, 0.8737], ["Bi", "3a", 0, 0, 0.253], ["Bi", "3a", 0, 0, 0.7439]], "relaxed_in": "r²SCAN", "starting_structure": "a calculated one from the Open Quantum Materials Database"}, "values": {"r²SCAN_gap_without_the_coupling_eV": 0.38, "r²SCAN_gap_with_the_coupling_eV": 0.38, "valence_top_at": "Γ", "conduction_bottom_at": "near k = (0.25, 0, 1)", "valence_split_off_energy_eV": 0.18, "valence_spin_splitting_meV": 0, "valence_spin_splitting_coefficient_α_eV_Å": 0.15, "conduction_spin_splitting_meV": 18}, "ground_state": {"method": "r²SCAN", "program": "dft", "energy_above_hull_meV_per_atom": 31, "magnetic_order": "none"}, "notes_on_the_results": {"notes": ["r²SCAN's gap with the coupling, 0.38 eV, is well under HSE06's with spin–orbit coupling, 0.64, which can make the spin splittings many times too large.", "Without the coupling, the valence edge at Γ has three levels within 31 meV. With it, the second pair of levels there lies 16 meV lower than the first, and the third 189 meV lower. That fits one threefold level which the crystal field has split, with a split-off energy of 179 meV, though the levels' orbitals weren't examined.", "Without the coupling, the conduction edge isn't a threefold level that lies clear of the other bands, so it gets no split-off energy.", "Spins at the valence edge: the band's two branches lie within 1 meV of each other. Near Γ they part by 2αk, with a linear coefficient α of 0.15 eV Å across [0 0 1] and next to nothing along it. The spins circle round the point at right angles to k, in Rashba's pattern. Their component along any one axis makes up at most 50% of their squared length, with each direction of k weighted by its splitting squared. Rashba's pattern makes up 100% of the spins' squared length, with the same weights.", "Spins at the conduction edge: the band's two branches lie 18 meV apart. The edge is a valley away from the k-points at which time reversal makes them meet, so it has no linear coefficient."]}, "run_times": {"this_property": ["r²SCAN+SOC single point with band energies (7 atoms, 108 k-points, with a search for the band edges over many further k-points): 15 s on 16 vCPUs (AMD EPYC)."]}}